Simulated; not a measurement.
{"formula": "PbCrO4", "space_group": "P2_1/c", "property": "relaxed structure and ground state", "method": {"name": "r²SCAN", "program": "ABINIT 10.8.3", "in_general": "The crystal is relaxed with density functional theory in ABINIT, a plane-wave PAW code, using r²SCAN, a meta-GGA functional, with spin. DFT starts from a learned potential's guess (PET-MAD or PET-OMat) where that lies near the starting structure, and from the starting structure too where the guess goes far. A few collinear magnetic orders are tried wherever a moment survives, and the relaxation keeps the starting symmetry unless such an order lowers it. All this is at 0 K, for perfectly ordered crystals, without zero-point energy, spin–orbit coupling, a Hubbard U or long-range dispersion forces. ABINIT's PAW files are the JTH set, which was made with PBE.", "caveats": ["Spin–orbit coupling, which is left out, may narrow this gap. In our tests on 186 insulators with lead, pooled over methods from PBE and r²SCAN to hybrids and G₀W₀, it took 0.3 eV off the gap in the median, and up to 1.4.", "With this program's PAW files, the formation energies of some oxides, nitrides and fluorides lay 0.04 to 0.07 eV per atom from another program's in tests."]}, "structure": {"cell": {"a": 6.799, "b": 7.435, "c": 8.736, "beta": 127.11}, "sites": [["Pb", "4e", 0.1797, 0.1423, 0.2819], ["Cr", "4e", 0.3202, 0.665, 0.201], ["O", "4e", 0.1419, 0.6561, 0.6263], ["O", "4e", 0.1945, 0.5085, 0.2492], ["O", "4e", 0.3463, 0.5999, 0.0328], ["O", "4e", 0.3987, 0.2122, 0.1132]], "relaxed_in": "r²SCAN", "starting_structure": "a measured one from the Crystallography Open Database", "before_relaxation": {"space_group": "P2_1/c", "cell": {"a": 6.799, "b": 7.438, "c": 8.727, "beta": 127.11}, "sites": [["Pb", "4e", 0.1756, 0.1455, 0.2787], ["Cr", "4e", 0.3192, 0.6636, 0.2011], ["O", "4e", 0.1355, 0.6575, 0.6245], ["O", "4e", 0.1964, 0.5042, 0.2538], ["O", "4e", 0.3437, 0.5999, 0.0295], ["O", "4e", 0.396, 0.2141, 0.1141]]}}, "values": {"volume_Å3_per_atom": 14.67, "density_g_per_cm3": 6.1, "formation_energy_eV_per_atom": -1.752, "band_gap_eV": 2.03, "least_direct_gap_eV": 2.11, "magnetic_order": "none"}, "measured": ["Measured at an unlisted temperature: a = 6.799 Å, b = 7.438 Å, c = 8.727 Å and β = 127.11° (Effenberger and Pertlik, Zeitschrift für Kristallographie, 1986; COD 9015975). The relaxed volume is 0.1% larger. In the measured cell, the relaxed fractional coordinates put every atom within 0.05 Å of its measured place."], "notes_on_the_results": {"notes": ["Relaxed PbCrO₄: space group P2_1/c, 24 atoms in the primitive cell, 14.67 Å³ per atom, 6.10 g/cm³", "Neighbours: Pb has 8 O at 2.52 to 2.85 Å [1 more O at 3.13 Å]. Cr has 4 O (1 at 1.63, 1 at 1.64 and 2 at 1.65 Å) [CrO₄ tetrahedron, angles 105 to 112°]. O1 has 1 Cr at 1.65 Å and 2 Pb at 2.53 and 2.85 Å. O2 has 1 Cr at 1.64 Å and 2 Pb at 2.59 and 2.75 Å. O3 has 1 Cr at 1.65 Å and 2 Pb at 2.52 and 2.61 Å. O4 has 1 Cr at 1.63 Å and 2 Pb at 2.56 and 2.70 Å. The shortest Pb–Cr distance is 3.32 Å.", "Formation energy: −1.752 eV per atom, from fcc Pb (space group Fm-3m), antiferromagnetic bcc Cr (space group Im-3m) and O₂ molecules.", "Magnetism: no moments survive from a start with parallel spins.", "Band gap (r²SCAN): 2.03 eV, indirect, from a point near k = (0.45, 0, −0.28) to the zone-boundary point k = (0.5, 0, 0). At their nearest, the two edges' k-points lie 0.29 Å⁻¹ apart. The least direct gap is 2.11 eV, at a point near k = (0.48, 0.02, −0.17). Spin–orbit coupling, which is left out, may narrow this gap. In our tests on 186 insulators with lead, pooled over methods from PBE and r²SCAN to hybrids and G₀W₀, it took 0.3 eV off the gap in the median, and up to 1.4. Here k is in the reciprocal axes of the conventional cell."]}, "run_times": {"this_calculation": ["The learned potential PET-OMat, first guess at the structure, which DFT may not use (24 atoms): 9 s on 4 vCPUs (AMD EPYC).", "ABINIT, r²SCAN single point (24 atoms, 16 k-points, spin-polarised, light settings): 15 min on 16 vCPUs (AMD EPYC).", "The learned potential PET-OMat, finite-difference Hessian to precondition DFT's relaxation, 2 runs (24 atoms): 10 to 11 s each on 4 vCPUs (Intel Xeon).", "ABINIT, r²SCAN relaxation, 2 runs (24 atoms): 57 min (16 k-points, 8 steps) and 71 min (60 k-points, 3 steps) on 16 vCPUs (AMD EPYC).", "ABINIT, r²SCAN single point with band energies (24 atoms, 36 k-points, bands at 163 k-points): 33 min on 16 vCPUs (AMD EPYC).", "Together these used 47 vCPU-hours."]}}